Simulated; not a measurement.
{"formula": "GeVO2", "space_group": "C2/m", "property": "orbital make-up of the electronic states", "method": {"name": "r²SCAN+U (U = 1 eV on V), with Löwdin's projections of the states", "program": "our DFT code", "known_error": "In our tests on eleven compounds of Cr to Ni, VASP's U, which acts on other orbitals than our DFT code's, gave the d states 1 to 9 points more of the valence edge, in one made the lowest empty state another band's, and moved the d states' centre up by up to 0.4 eV and the anion's p down by up to 0.6 in the five where those were compared, while another choice of orbitals often changes a share by 10 to 60% of itself."}, "notes": ["Our DFT code projects the states on free atoms' orbitals, made orthogonal by Löwdin's method, and our own script averages over energy, so counts and shares are approximate.", "A shell's centre is the mean energy of the middle 80% of its filled states, over all its element's atoms, and its marks are the means around their 10% and 90% points. Its count includes its share of the bonds, so a formally empty shell has one too.", "What a shell has below the lowest energy that is counted, as in the 2s bands of N, O and F, is left out, so its count can be short.", "Energies are from the Fermi level, and states are counted down to −12 eV, or −17 for Ge 4s. A shell may have gaps between its marks, so its centre is a mean and needn't be a level. Weight in a distant band can pull a mark far out, and the centre too.", "The U lowers the filled states of the shell that it acts on and raises the empty ones, so these figures depend on its size.", "Densities of states are of both spins, and are converged to about 5%, except beside narrow peaks and in dips. Those at the Fermi level are averaged over about 0.1 eV, so beside a steep edge they take in its tail.", "The rest of the states lies in shells that aren't named, such as most elements' outer s, or in no orbital, as between the atoms. Most metals' empty p shells aren't projected on, so their neighbours' counts and shares take in part of that weight.", "The remaining notes are on the crystal's structure and ground state.", "r²SCAN+U can choose the wrong magnetic order, or give one to a crystal that really has none.", "With a U, an order of the d orbitals can distort a crystal far more than it really does."], "caution": "The crystal's structure or ground state is in some doubt; see the notes after the results.", "structure": {"cell": {"a": 5.191, "b": 2.938, "c": 6.555, "beta": 104.27}, "sites": [["Ge", "2a", 0, 0, 0], ["V", "2d", 0, 0.5, 0.5], ["O", "4i", 0.108, 0, 0.333]], "relaxed_in": "r²SCAN+U (U = 1 eV on V)", "starting_structure": "a calculated one from the Alexandria database"}, "values": {"filled_shells": {"Ge 4s": {"electrons_per_atom": 1.6, "centre_eV": -7.27, "lower_mark_eV": -10.8, "upper_mark_eV": -1.4}, "Ge 4p": {"electrons_per_atom": 1.8, "centre_eV": -4.31, "lower_mark_eV": -9.0, "upper_mark_eV": -0.8}, "V 3d": {"electrons_per_atom": 3.1, "centre_eV": -2.8, "lower_mark_eV": -6.5, "upper_mark_eV": -0.5}, "O 2p": {"electrons_per_atom": 5.0, "centre_eV": -5.05, "lower_mark_eV": -7.2, "upper_mark_eV": -2.8}}, "states_at_the_fermi_level_per_eV_per_atom": 0.13, "mean_states_per_eV_per_atom_in_ranges_from_the_fermi_level": {"−1.5 to 0 eV": 0.42, "−0.3 to 0 eV": 0.18, "0 to 0.3 eV": 0.14, "0 to 1.5 eV": 0.25}, "shares_at_the_fermi_level_percent": {"Ge 4p": 41, "V 3d": 22, "Ge 4s": 17, "O 2p": 16, "the rest": 3}, "states_at_the_fermi_level_per_eV_per_atom_of_its_element": {"Ge 4s": 0.089, "Ge 4p": 0.21, "V 3d": 0.12, "O 2p": 0.041}}, "ground_state": {"method": "r²SCAN+U", "program": "our DFT code", "energy_above_hull_meV_per_atom": 180, "magnetic_order": "antiferromagnetic"}, "notes_on_the_results": {"notes": ["Within 1.5 eV of the Fermi level the density of states, per eV and atom and averaged over about 0.1 eV, is highest (0.83) at −0.55 eV. It stays above half of that from −1.03 to −0.38 eV. Within 1.5 eV of the Fermi level it is lowest (0.12) at +0.40 eV.", "The remaining notes are on the crystal's structure and ground state.", "The crystal's relaxation began in space group R-3m with 4 atoms in the primitive cell, and didn't keep that symmetry.", "Against the structure on which the magnetic orders were first compared, the lowest one's relaxation strains the crystal by up to 1.4%.", "The electrons with a U may settle in several states, and this is the lowest that a search found in this cell.", "The crystal comes out as a metal with its U, which suits insulators: a U favours moments, and an order of charges or orbitals that would open a gap can be missed."]}, "run_times": {"this_property": ["Our DFT code, r²SCAN+U single point with density of states (8 atoms, 1,008 k-points, 6,877-point k-mesh for the density of states, spin-polarised): 71 s on 16 vCPUs (AMD EPYC)."]}}